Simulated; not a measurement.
{"formula": "Tl2TmYS4", "space_group": "P2/m", "property": "orbital make-up of the electronic states", "method": {"name": "r²SCAN+rVV10, with Löwdin's projections of the states", "program": "our DFT code", "known_error": "In our tests on 61 crystals, our DFT code and VASP agreed within 0.05 eV on a centre and 1 point on a share nine times in ten, but another choice of orbitals often changes a share by 10 to 60% of itself, and typically moves a centre by 0.1 eV, or by 0.3 for an early metal's d and 0.7 for a metal's p."}, "notes": ["Our DFT code projects the states on free atoms' orbitals, made orthogonal by Löwdin's method, and our own script averages over energy, so counts and shares are approximate.", "A shell's centre is the mean energy of the middle 80% of its filled states, over all its element's atoms, and its marks are the means around their 10% and 90% points. Its count includes its share of the bonds, so a formally empty shell has one too.", "Energies are from the valence-band top, and states are counted down to −17 eV. A shell may have gaps between its marks, so its centre is a mean and needn't be a level. Weight in a distant band can pull a mark far out, and the centre too.", "The shares of the highest filled and the lowest empty state are means over any states that are degenerate with them. Those within 0.3 eV can differ, since a flatter band nearby can outweigh that state.", "The rest of the states lies in shells that aren't named, such as most elements' outer s, or in no orbital, as between the atoms. Most metals' empty p shells aren't projected on, so their neighbours' counts and shares take in part of that weight.", "The d shells of Tm and Y are wide enough to take in part of the neighbours' states, so their weight in the filled states can be too high.", "These states are calculated without spin–orbit coupling, which would split Tl 6p.", "The remaining notes are on the crystal's structure and ground state.", "Tm is calculated as trivalent, with its 4f electrons held in the core, so their moment and levels are left out. Its PAW file is pslibrary's, regenerated with an added f projector that was set by agreement with VASP.", "Tm's empty 4f level may really lie below the conduction band, and narrow the gap.", "The gap in r²SCAN+rVV10 is typically 20 to 30% too narrow, by our tests.", "With spin–orbit coupling a gap in r²SCAN+rVV10 is usually too narrow, so it needn't be nearer the real one than the gap without.", "The ground state's values with spin–orbit coupling are our DFT code's without it, plus the changes that VASP finds in r²SCAN, since our DFT code can't add it with our PAW files that hold 4f electrons in the core."], "caution": "The crystal's structure or ground state is in some doubt; see the notes after the results.", "values": {"filled_shells": {"Tl 6s": {"electrons_per_atom": 1.9, "centre_eV": -4.63, "lower_mark_eV": -6.3, "upper_mark_eV": -1.4}, "Tl 6p": {"electrons_per_atom": 0.9, "centre_eV": null, "lower_mark_eV": null, "upper_mark_eV": -2.3}, "Tm 5d": {"electrons_per_atom": 1.8, "centre_eV": null, "lower_mark_eV": null, "upper_mark_eV": -1.8}, "Y 4d": {"electrons_per_atom": 1.8, "centre_eV": null, "lower_mark_eV": null, "upper_mark_eV": -1.8}, "S 3p": {"electrons_per_atom": 4.7, "centre_eV": -2.65, "lower_mark_eV": -4.4, "upper_mark_eV": -1.4}}, "shares_within_0.3_eV_of_the_valence_band_top_percent": {"S 3p": 76, "Tl 6s": 19, "Y 4d": 1, "Tl 6p": 1, "Tm 5d": 1, "the rest": 2}, "shares_within_0.3_eV_of_the_conduction_band_bottom_percent": {"Tl 6p": 63, "S 3p": 14, "Y 4d": 4, "Tm 5d": 3, "Tl 6s": 1, "the rest": 14}, "shares_of_the_highest_filled_state_percent": {"S 3p": 78, "Tl 6s": 20, "the rest": 2}, "shares_of_the_lowest_empty_state_percent": {"Tl 6p": 68, "S 3p": 18, "the rest": 14}}, "structure": {"cell": {"a": 6.86, "b": 3.959, "c": 7.803, "beta": 107.03}, "sites": [["Tl", "1a", 0, 0, 0], ["Tl", "1e", 0.5, 0.5, 0], ["Tm", "1f", 0, 0.5, 0.5], ["Y", "1g", 0.5, 0, 0.5], ["S", "2m", 0.2289, 0, 0.6977], ["S", "2n", 0.2632, 0.5, 0.3007]], "relaxed_in": "r²SCAN+rVV10", "starting_structure": "a calculated one from the Alexandria database"}, "ground_state": {"method": "r²SCAN+rVV10", "program": "our DFT code", "energy_above_hull_meV_per_atom": 1, "magnetic_order_without_4f_moments": "none"}, "notes_on_the_results": {"notes": ["Part of Tl 6p lies far down, among the s bands, which pull its lower mark down to −12.6 eV, and can pull its centre too, which comes out at −5.18 eV, so neither is given as a value.", "Part of Tm 5d lies far down, among the s bands, which pull its lower mark down to −12.5 eV, and can pull its centre too, which comes out at −4.18 eV, so neither is given as a value.", "Part of Y 4d lies far down, among the s bands, which pull its lower mark down to −12.3 eV, and can pull its centre too, which comes out at −3.97 eV, so neither is given as a value.", "The remaining notes are on the crystal's structure and ground state.", "The ground state's band edges weren't searched for again with spin–orbit coupling, so its gap with that may be too wide."]}, "run_times": {"this_property": ["Our DFT code, r²SCAN+rVV10 single point with density of states (8 atoms, 112 k-points, 1,008-point k-mesh for the density of states): 16 s on 16 vCPUs (Intel Xeon)."]}}